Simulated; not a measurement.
{"formula": "La2Cu6P5", "space_group": "I4/mmm", "property": "orbital make-up of the electronic states", "method": {"name": "r²SCAN, with Löwdin's projections of the states", "program": "our DFT code", "known_error": "In our tests on 61 crystals, our DFT code and VASP agreed within 0.05 eV on a centre and 1 point on a share nine times in ten, but another choice of orbitals often changes a share by 10 to 60% of itself, and typically moves a centre by 0.1 eV, or by 0.3 for an early metal's d and 0.7 for a metal's p."}, "notes": ["Our DFT code projects the states on free atoms' orbitals, made orthogonal by Löwdin's method, and our own script averages over energy, so counts and shares are approximate.", "A shell's centre is the mean energy of the middle 80% of its filled states, over all its element's atoms, and its marks are the means around their 10% and 90% points. Its count includes its share of the bonds, so a formally empty shell has one too.", "Energies are from the Fermi level, and states are counted down to −12 eV, or −17 for La 5d and P 3p. A shell may have gaps between its marks, so its centre is a mean and needn't be a level. Weight in a distant band can pull a mark far out, and the centre too.", "Densities of states are of both spins, and are converged to about 5%, except beside narrow peaks and in dips. Those at the Fermi level are averaged over about 0.1 eV, so beside a steep edge they take in its tail.", "The rest of the states lies in shells that aren't named, such as most elements' outer s, or in no orbital, as between the atoms. Most metals' empty p shells aren't projected on, so their neighbours' counts and shares take in part of that weight.", "The d shell of La is wide enough to take in part of the neighbours' states, so its weight in the filled states and at the Fermi level can be too high.", "The f shell of La is empty in the free atom, so its count is mixed in from other states, and its weight in the filled states and at the Fermi level depends much on the projection."], "structure": {"cell": {"a": 3.883, "c": 28.071}, "sites": [["La", "4e", 0, 0, 0.1496], ["Cu", "4d", 0, 0.5, 0.25], ["Cu", "8g", 0, 0.5, 0.0486], ["P", "2a", 0, 0, 0], ["P", "4e", 0, 0, 0.2973], ["P", "4e", 0, 0, 0.4057]], "relaxed_in": "r²SCAN", "starting_structure": "a calculated one, made by putting other elements into a structure from the Materials Project or the Crystallography Open Database and relaxing it with the learned potential PET-OMat"}, "values": {"filled_shells": {"La 5d": {"electrons_per_atom": 2.1, "centre_eV": null, "lower_mark_eV": null, "upper_mark_eV": -0.6}, "La 4f": {"electrons_per_atom": 0.2, "centre_eV": -1.8, "lower_mark_eV": -5.7, "upper_mark_eV": -0.2}, "Cu 3d": {"electrons_per_atom": 9.7, "centre_eV": -3.49, "lower_mark_eV": -4.9, "upper_mark_eV": -2.0}, "P 3p": {"electrons_per_atom": 4.0, "centre_eV": -3.78, "lower_mark_eV": -6.3, "upper_mark_eV": -0.8}}, "states_at_the_fermi_level_per_eV_per_atom": 0.36, "mean_states_per_eV_per_atom_in_ranges_from_the_fermi_level": {"−1.5 to 0 eV": 0.53, "−0.3 to 0 eV": 0.37, "0 to 0.3 eV": 0.35, "0 to 1.5 eV": 0.26}, "shares_at_the_fermi_level_percent": {"P 3p": 50, "Cu 3d": 22, "La 5d": 14, "La 4f": 5, "the rest": 9}, "states_at_the_fermi_level_per_eV_per_atom_of_its_element": {"La 5d": 0.32, "La 4f": 0.11, "Cu 3d": 0.17, "P 3p": 0.47}}, "ground_state": {"method": "r²SCAN", "program": "our DFT code", "energy_above_hull_meV_per_atom": 10, "magnetic_order": "none"}, "notes_on_the_results": {"notes": ["Part of La 5d lies far down, among the s bands, which pull its lower mark down to −9.7 eV, and can pull its centre too, which comes out at −3.31 eV, so neither is given as a value.", "Within 1.5 eV of the Fermi level the density of states, per eV and atom and averaged over about 0.1 eV, is highest (0.72) at −1.20 eV. Within 1.5 eV of the Fermi level it is lowest (0.15) at +1.00 eV."]}, "run_times": {"this_property": ["Our DFT code, r²SCAN single point with density of states (13 atoms, 9×9×9 k-mesh, 17×17×17 k-mesh for the density of states): 61 s on 16 vCPUs (AMD EPYC)."]}}